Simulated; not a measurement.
{"formula": "Sc4WRu5", "space_group": "P4/mmm", "property": "optical response and colour of a metal", "method": {"name": "r²SCAN", "program": "dft", "known_error": "In our tests on 21 metals, its reflectance near 633 nm missed the measured one by 4 percentage points in the median, but by 19 to 28 in copper, TiN and AuAl₂, and in an earlier test by 38 in VN."}, "notes": ["The spectrum is that of independent particles, without local fields or spin–orbit coupling. The free electrons' damping isn't calculated, but taken as 0.1 eV. The transitions between bands are smeared by 0.1 eV, and their lifetimes, which would smooth peaks and dips, are left out.", "A reflectance is a flat surface's at normal incidence, and the colour is that of its mirror reflection in daylight. They and ε are means over polarisations. The film is free-standing and has that mean ε, and the sunlight is AM1.5G. The sphere is far smaller than the wavelength, and a value for a range is a mean over photon energy.", "The lowest plasmon is taken as the first energy at which ε₁ rises through zero with an ε₂ under 2, or under 5 if that zero is sharp. The strongest peak of energy loss can lie far higher. Over 8 eV ε₁ often grazes zero, so the plasmon can be many eV wide, and another zero could have counted. Its energy hasn't been tested against measurement."], "structure": {"cell": {"a": 3.155, "c": 16.071}, "sites": [["Sc", "2g", 0, 0, 0.2033], ["Sc", "2g", 0, 0, 0.4005], ["W", "1a", 0, 0, 0], ["Ru", "1d", 0.5, 0.5, 0.5], ["Ru", "2h", 0.5, 0.5, 0.0912], ["Ru", "2h", 0.5, 0.5, 0.297]], "relaxed_in": "r²SCAN", "starting_structure": "a calculated one from the Alexandria database"}, "values": {"unscreened_plasma_energy_of_free_electrons_eV": 4.89, "least_unscreened_plasma_energy_over_polarisations_eV": 2.82, "polarisation_of_plasmon_and_onset": "across c", "lowest_plasmon_eV": 11.51, "interband_onset_eV": null, "reflectance_percent": {"450 nm": 48, "550 nm": 49, "633 nm": 56, "650 nm": 55}, "permittivity_at_633_nm": {"ε1": 3.8, "ε2": 24}, "interband_ε2": {"0.5 eV": 59, "0.75 eV": 25, "1 eV": 24, "1.25 eV": 28, "1.5 eV": 27, "2 eV": 24, "3 eV": 18, "5 eV": 14}, "colour_CIELAB": {"L*": 76, "a*": 4, "b*": 3, "C*": 5}, "sunlight_absorbed_by_an_opaque_piece_percent": 42, "daylight_through_a_10_nm_film_percent": 24, "width_of_hyperbolic_range_eV": 0.0, "absorption_of_a_small_sphere_in_water_um2_per_um3": {"400 to 700 nm": 12, "700 to 1350 nm": 5.6}, "mean_interband_ε2_from_800_to_2500_nm": 29}, "ground_state": {"method": "r²SCAN", "program": "dft", "energy_above_hull_meV_per_atom": 70, "magnetic_order": "none"}, "notes_on_the_results": {"notes": ["The free electrons' plasma energy is 4.89 eV (5.6 across c and 2.8 along c). The plasmon is given for light polarised across c, where the crystal conducts best. That polarisation's ε₁ first rises through zero at 1.36 eV, but with an ε₂ of 16 that is too damped to count as a plasmon. The lowest zero that is sharp, or has little loss, is the plasmon at 11.51 eV.", "Up to 8 eV, the mean ε₂ of the transitions between bands has local peaks of 33 at 1.4 eV and 21 at 4.1 eV. For light polarised across c, the ε₂ of the transitions between bands is already over 1 at 0.3 eV, the lowest energy that is looked at, so no onset is given. A clear window, in which it stays under 1 just above the plasmon, is looked for only where the plasmon lies under 5 eV.", "At 633 nm, by axis, ε is 7.4 + 28i across c and −3.6 + 18i along c.", "The absorption of a small sphere of it in water has no strong, clear peak between 0.5 and 5 eV, but rises to 36 μm² per μm³ by 5 eV. The sphere's plasmon needs ε₁ near −3.5 and a small ε₂.", "From 1.38 eV to 2.20 eV, ε₁ is negative for one polarisation and positive for another, and that is the widest of several such stretches. But to count as hyperbolic it has to be larger in size than ε₂ in both, and no such range is 0.05 eV wide. Within that stretch it comes nearest at 1.74 eV, where ε is 8.4 + 17i across c and −11 + 22i along c."]}, "run_times": {"this_property": ["r²SCAN single point with independent-particle optics (10 atoms, 392 k-points, 170 bands, k·p interpolation between the k-points): 2.4 min on 4 vCPUs (AMD EPYC)."]}}